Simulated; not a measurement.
{"material": "Cmcm NiB(111) on I4/mcm Mo₅Si₃(100)", "family": "joints between two conductors", "design": {"substrate": "Mo5Si3", "film": "NiB", "fit": 1}, "method": "One abrupt interface between two stoichiometric slabs in vacuum, at 0 K, with the film strained to the substrate. Indices are on the axes of each space group's standard setting. Each crystal was relaxed beforehand in r²SCAN+rVV10 in VASP. The learned potential PET-MAD ranked its faces and endings, and with D3 chose the arrangement, and but for magnetic metals and some other magnets set the film's thinning and inner displacements and each slab's far face, which DFT holds as they are. r²SCAN+rVV10 in our DFT code (PAW, 480 eV, dipole correction) relaxed up to 6 Å on each side of the interface, and the same atoms of each slab alone, for up to three pairs of endings. The values are those of the pair with the highest work of separation less the cost of its two cuts, which is the potential's less what the bare slabs gain in DFT.", "check_against_measurements": {"summary": "The works were compared with published values for 30 pairs. The 6 pairs of solid elements, whose values rest on estimated surface energies, were 0.27 J/m² off (root mean square), but the 24 of a metal on a carbide, nitride or boride, mostly measured as liquid drops and then raised by 28% (the median by which the solid metals' calculated surface energies exceed their liquids' measured surface tensions), were 1.3 J/m² too high on average, and their differences hardly beat predicting none (1.15 against 1.26 J/m²). The work functions of 41 faces, nearly all of elements, were 0.31 eV off, and 0.11 eV too low on average. Works between other compounds, and the distance, are unchecked. About a fifth of the library was added after this comparison: most of its magnets, ordered alloys and semimetals, every crystal of over 24 atoms, and those with Pr, Nd or a noble gas.", "properties": {"work of separation": {"bar": "missed, with an error in a change of 1.18 J/m², against a bar of 0.45 and 1.44 for predicting no change", "least_change_taken_as_resolved": "1.45 J/m²"}, "contact potential": {"bar": "missed, with an error in a change of 0.41 eV, against a bar of 0.30 and 0.82 for predicting no change", "least_change_taken_as_resolved": "0.45 eV"}}}, "warnings": ["Nothing tests how far the two crystals would react in time, or whether this interface could be grown. Other faces, endings or oxygen contents can give very different values."], "caution": "Some of these results are doubtful; see the notes after them.", "substrate": {"formula": "Mo5Si3", "space_group": "I4/mcm", "lattice_lengths_A": [9.634, 9.634, 4.892], "face": "(100)", "cells_in_the_ending": 1, "outer_planes_before_relaxing": "Mo₂, Mo₂Si₂ at 0.7 Å, Mo₂ at 1.5 Å, Si₂ at 2.4 Å", "on_the_relaxed_bare_face": "each element's outermost atom lies at a depth of 0.0 Å for Mo and 0.2 Å for Si", "bare_work_function_eV": 4.32}, "film": {"formula": "NiB", "space_group": "Cmcm", "lattice_lengths_A": [2.908, 7.304, 2.959], "face": "(111)", "cells_in_the_ending": 1, "outer_planes_before_relaxing": "NiB, NiB at 0.6 Å, NiB at 2.1 Å, NiB at 2.6 Å", "on_the_relaxed_bare_face": "each element's outermost atom lies at a depth of 0.0 Å for B and 0.2 Å for Ni", "note": "The lattice lengths are the unstrained crystal's, and the bare levels the strained film's.", "bare_work_function_eV": 5.4}, "fit": "6 cells of NiB(111) on 2 of Mo₅Si₃(100), with [11-2] along [001], in 94.3 Å² and 240 atoms; the film is strained by +2.7% and −2.9% in the plane and +0.2% along its normal", "values": {"work_of_separation_J_per_m2": 4.14, "shortest_distance_across_A": 2.15, "contact_potential_eV": 1.08}, "standard_errors": {}, "definitions": {"work_of_separation_J_per_m2": "The energy to part the interface into two relaxed slabs, with the film still strained.", "shortest_distance_across_A": "The shortest distance between an atom of the substrate and one of the film.", "contact_potential_eV": "The film's work function less the substrate's, on the bare faces that join."}, "search": ["the learned potential PET-MAD, with D3's dispersion, relaxed 30 placings of 3 pairs of endings, and has a work of separation of 4.33 J/m² for this one", "Mo₅Si₃ ends, before relaxing and in one cell of its face, in Mo₂, Mo₂Si₂ at 0.7 Å, Mo₂ at 1.5 Å, Si₂ at 2.4 Å", "NiB ends, before relaxing and in one cell of its face, in NiB, NiB at 0.6 Å, NiB at 2.1 Å, NiB at 2.6 Å"], "other_endings": ["in the same DFT with Mo₅Si₃ ending in Si₂, Mo₂ at 0.5 Å, Mo₂ at 1.0 Å, Si₂ at 1.6 Å, which ranks 0.66 J/m² behind: contact potential +0.79 eV and work of separation 3.50 J/m², with a bare work function of 4.61 eV for Mo₅Si₃ and B–Si nearest across (its joined cell's furthest atom, of B, moved 0.78 Å; less sure, for the start of a reaction or of mixing)", "in the same DFT with Mo₅Si₃ ending in Mo₂, Si₂ at 1.0 Å, Mo₂ at 1.9 Å, Mo₂Si₂ at 2.7 Å, which ranks 1.16 J/m² behind: contact potential +1.23 eV and work of separation 2.75 J/m², with a bare work function of 4.17 eV for Mo₅Si₃ and B–Si nearest across (its joined cell's furthest atom, of B, moved 0.96 Å)"], "bonding": "shortest distance across 2.15 Å (B–Mo, the film's atom first); contacts within 1.17 times their covalent radii and 0.7 Å of both atoms' shortest: B–Mo 25.5 per nm² at 2.15–2.69 Å, B–Si 1.1 per nm² at 2.28 Å, Ni–Si 4.2 per nm² at 2.31–2.60 Å, Ni–Mo 19.1 per nm² at 2.51–2.97 Å", "structure": {"cell_A": [[4.892, 0.0, 0.0], [0.0, 19.267, 0.0], [0.0, 0.0, 40.32]], "symbols": "Si Si Mo Mo Mo Mo Si Si Mo Mo Mo Mo Si Si Mo Mo Si Si Mo Mo Mo Mo Si Si Mo Mo Mo Mo Si Si Mo Mo Si Si Mo Mo Mo Mo Si Si Mo Mo Mo Mo Si Si Mo Mo Si Si Mo Mo Mo Mo Si Si Mo Mo Mo Mo Si Si Mo Mo Si Si Mo Mo Mo Mo Si Si Mo Mo Mo Mo Si Si Mo Mo Si Si Mo Mo Mo Mo Si Si Mo Mo Mo Mo Si Si Mo Mo B Ni Ni B B Ni Ni B B Ni Ni B B Ni Ni B B Ni Ni B B Ni Ni B B Ni Ni B B Ni Ni B B Ni Ni B B Ni Ni B B Ni Ni B B Ni Ni B B Ni Ni B B Ni Ni B B Ni Ni B B Ni Ni B B Ni Ni B B Ni Ni B B Ni Ni B B Ni Ni B B Ni Ni B B Ni Ni B B Ni Ni B B Ni Ni B B Ni Ni B B Ni Ni B B Ni Ni B B Ni Ni B B Ni Ni B B Ni Ni B B Ni Ni B B Ni Ni B B Ni Ni B B Ni Ni B B Ni Ni B B Ni Ni B", "substrate_atoms": 96, "positions_from_the_learned_potential_A": [[2.43, 1.57, 7.41], [0.0, 8.07, 7.41], [2.45, 4.0, 8.12], [0.0, 5.63, 8.12], [4.89, 0.71, 8.51], [2.45, 8.92, 8.52], [0.01, 3.2, 8.89], [2.45, 6.43, 8.89], [0.0, 7.47, 9.88], [2.45, 2.17, 9.88], [3.67, 4.82, 10.59], [1.22, 4.82, 10.59], [3.67, 0.0, 10.62], [1.22, 0.0, 10.62], [0.0, 2.19, 11.32], [2.45, 7.45, 11.32], [0.0, 6.43, 12.22], [2.45, 3.2, 12.22], [0.0, 8.89, 12.75], [2.45, 0.74, 12.75], [2.45, 5.56, 13.25], [4.89, 4.08, 13.25], [2.45, 8.02, 13.79], [4.89, 1.61, 13.79], [2.45, 2.66, 14.67], [4.89, 6.97, 14.67], [1.22, 0.0, 15.4], [3.67, 0.0, 15.4], [1.22, 4.82, 15.4], [3.67, 4.82, 15.4], [2.45, 6.97, 16.12], [4.89, 2.65, 16.12], [2.44, 1.6, 17.04], [0.01, 8.02, 17.04], [2.44, 4.06, 17.54], [0.01, 5.58, 17.54], [4.88, 0.71, 18.09], [2.48, 8.9, 18.05], [4.88, 3.24, 18.51], [2.38, 6.42, 18.53], [0.01, 7.41, 19.52], [2.34, 2.19, 19.49], [3.72, 4.89, 20.12], [1.27, 4.76, 20.28], [3.6, 19.23, 20.22], [1.17, 19.22, 20.44], [4.74, 2.16, 20.71], [2.41, 7.47, 20.83], [2.43, 11.2, 7.41], [0.0, 17.7, 7.41], [2.45, 13.64, 8.12], [0.0, 15.27, 8.12], [4.89, 10.34, 8.51], [2.45, 18.56, 8.52], [0.01, 12.84, 8.89], [2.45, 16.07, 8.89], [0.0, 17.1, 9.88], [2.45, 11.81, 9.88], [3.67, 14.45, 10.59], [1.22, 14.45, 10.59], [3.67, 9.63, 10.62], [1.22, 9.64, 10.62], [0.0, 11.82, 11.32], [2.45, 17.08, 11.32], [0.0, 16.07, 12.22], [2.45, 12.84, 12.22], [0.0, 18.53, 12.75], [2.45, 10.37, 12.75], [2.45, 15.19, 13.25], [4.89, 13.71, 13.25], [2.45, 17.66, 13.79], [4.89, 11.24, 13.79], [2.45, 12.29, 14.67], [4.89, 16.61, 14.67], [1.22, 9.63, 15.4], [3.67, 9.63, 15.4], [1.22, 14.45, 15.4], [3.67, 14.45, 15.4], [2.44, 16.61, 16.14], [0.01, 12.29, 16.12], [2.44, 11.26, 17.01], [4.88, 17.65, 17.02], [2.47, 13.73, 17.54], [4.87, 15.2, 17.54], [0.0, 10.36, 18.06], [2.41, 18.54, 18.09], [4.82, 12.83, 18.56], [2.55, 16.09, 18.61], [0.03, 17.1, 19.48], [2.51, 11.78, 19.47], [3.68, 14.43, 20.37], [1.22, 14.45, 20.03], [3.67, 9.58, 20.31], [1.24, 9.58, 20.16], [0.1, 11.68, 20.84], [2.52, 17.05, 21.01], [1.05, 1.1, 32.91], [0.16, 5.59, 32.72], [0.15, 3.04, 32.43], [4.26, 1.1, 32.48], [1.74, 3.07, 31.03], [0.94, 1.09, 30.78], [0.92, 4.96, 30.39], [0.11, 3.02, 30.29], [0.04, 1.77, 28.99], [1.7, 3.01, 28.86], [4.09, 3.68, 28.44], [0.85, 4.94, 28.29], [0.77, 3.69, 27.0], [4.87, 1.74, 26.85], [2.37, 2.4, 26.47], [4.01, 3.69, 26.31], [3.96, 2.43, 25.09], [0.71, 3.67, 24.93], [0.7, 1.1, 24.53], [2.33, 2.42, 24.36], [4.79, 4.19, 22.04], [3.96, 2.49, 23.09], [1.54, 3.03, 22.52], [0.75, 1.11, 22.37], [3.49, 4.31, 32.91], [2.61, 8.8, 32.72], [2.59, 6.25, 32.43], [1.81, 4.31, 32.48], [4.18, 6.28, 31.03], [3.38, 4.3, 30.78], [3.37, 8.17, 30.39], [2.56, 6.23, 30.29], [2.49, 4.98, 28.99], [4.14, 6.23, 28.86], [1.65, 6.9, 28.44], [3.3, 8.15, 28.29], [3.22, 6.9, 27.0], [2.42, 4.95, 26.85], [4.82, 5.63, 26.43], [1.57, 6.87, 26.26], [1.49, 5.6, 24.96], [3.13, 6.88, 24.86], [3.11, 4.38, 24.45], [4.76, 5.55, 24.27], [2.16, 7.57, 22.98], [1.45, 5.59, 22.84], [3.95, 6.18, 22.55], [3.06, 4.23, 22.17], [1.05, 7.53, 32.91], [0.16, 12.01, 32.72], [0.15, 9.46, 32.43], [4.26, 7.52, 32.48], [1.74, 9.49, 31.03], [0.94, 7.51, 30.78], [0.92, 11.38, 30.39], [0.11, 9.44, 30.29], [0.04, 8.19, 28.99], [1.7, 9.44, 28.86], [4.09, 10.11, 28.44], [0.85, 11.36, 28.29], [0.77, 10.12, 27.0], [4.87, 8.16, 26.85], [2.37, 8.83, 26.42], [4.02, 10.07, 26.28], [3.92, 8.83, 24.96], [0.67, 10.09, 24.86], [0.63, 7.53, 24.39], [2.28, 8.8, 24.26], [4.51, 10.86, 22.92], [3.87, 8.79, 22.81], [1.4, 9.6, 22.46], [0.55, 7.47, 22.08], [3.49, 10.74, 32.91], [2.61, 15.22, 32.72], [2.59, 12.67, 32.43], [1.81, 10.73, 32.48], [4.18, 12.71, 31.03], [3.38, 10.73, 30.78], [3.37, 14.59, 30.39], [2.56, 12.66, 30.29], [2.49, 11.4, 28.99], [4.14, 12.65, 28.86], [1.65, 13.32, 28.44], [3.3, 14.57, 28.29], [3.22, 13.33, 27.0], [2.42, 11.37, 26.85], [4.82, 12.02, 26.49], [1.56, 13.31, 26.33], [1.47, 12.05, 25.06], [3.14, 13.31, 25.01], [3.08, 10.73, 24.46], [4.68, 12.02, 24.38], [2.09, 12.94, 21.44], [1.36, 12.02, 23.08], [3.71, 12.88, 22.75], [2.88, 11.25, 21.85], [1.05, 13.95, 32.91], [0.16, 18.43, 32.72], [0.15, 15.89, 32.43], [4.26, 13.94, 32.48], [1.74, 15.92, 31.03], [0.94, 13.94, 30.78], [0.92, 17.8, 30.39], [0.11, 15.87, 30.29], [0.04, 14.61, 28.99], [1.7, 15.86, 28.86], [4.09, 16.53, 28.44], [0.85, 17.78, 28.29], [0.77, 16.54, 27.0], [4.87, 14.58, 26.85], [2.38, 15.28, 26.44], [4.05, 16.52, 26.26], [3.99, 15.24, 25.0], [0.75, 16.5, 24.77], [0.69, 13.97, 24.52], [2.38, 15.19, 24.3], [4.72, 17.25, 22.74], [4.12, 15.34, 22.98], [1.8, 14.95, 22.47], [0.42, 13.68, 22.01], [3.49, 17.16, 32.91], [2.61, 2.37, 32.72], [2.59, 19.1, 32.43], [1.81, 17.15, 32.48], [4.18, 19.13, 31.03], [3.38, 17.15, 30.78], [3.37, 1.75, 30.39], [2.56, 19.08, 30.29], [2.49, 17.82, 28.99], [4.14, 19.07, 28.86], [1.65, 0.47, 28.44], [3.3, 1.73, 28.29], [3.22, 0.48, 27.0], [2.42, 17.79, 26.85], [4.83, 18.45, 26.41], [1.59, 0.43, 26.3], [1.53, 18.42, 25.0], [3.18, 0.45, 24.89], [3.15, 17.17, 24.42], [4.79, 18.37, 24.2], [2.36, 1.18, 23.06], [1.5, 18.57, 22.94], [3.95, 19.23, 22.53], [0.29, 16.1, 21.46]], "relaxed_positions_A": [[2.43, 1.57, 7.41], [0.0, 8.07, 7.41], [2.45, 4.0, 8.12], [0.0, 5.63, 8.12], [4.89, 0.71, 8.51], [2.45, 8.92, 8.52], [0.01, 3.2, 8.89], [2.45, 6.43, 8.89], [0.0, 7.47, 9.88], [2.45, 2.17, 9.88], [3.67, 4.82, 10.59], [1.22, 4.82, 10.59], [3.67, 0.0, 10.62], [1.22, 0.0, 10.62], [0.0, 2.19, 11.32], [2.45, 7.45, 11.32], [0.0, 6.43, 12.22], [2.45, 3.2, 12.22], [0.0, 8.89, 12.75], [2.45, 0.74, 12.75], [2.45, 5.56, 13.25], [4.89, 4.08, 13.25], [2.45, 8.02, 13.79], [4.89, 1.61, 13.79], [2.45, 2.66, 14.67], [4.89, 6.97, 14.67], [1.22, 0.0, 15.4], [3.67, 0.0, 15.4], [1.22, 4.82, 15.4], [3.67, 4.82, 15.4], [2.45, 6.97, 16.12], [4.89, 2.65, 16.12], [2.45, 1.6, 17.02], [0.01, 8.04, 17.03], [2.43, 4.06, 17.55], [0.01, 5.59, 17.54], [4.91, 0.73, 18.08], [2.48, 8.91, 18.07], [4.88, 3.26, 18.5], [2.37, 6.41, 18.55], [-0.0, 7.4, 19.5], [2.36, 2.2, 19.49], [3.7, 4.88, 20.15], [1.25, 4.74, 20.28], [3.65, 19.26, 20.21], [1.24, 19.21, 20.45], [4.81, 2.16, 20.68], [2.42, 7.44, 20.85], [2.43, 11.2, 7.41], [0.0, 17.7, 7.41], [2.45, 13.64, 8.12], [0.0, 15.27, 8.12], [4.89, 10.34, 8.51], [2.45, 18.56, 8.52], [0.01, 12.84, 8.89], [2.45, 16.07, 8.89], [0.0, 17.1, 9.88], [2.45, 11.81, 9.88], [3.67, 14.45, 10.59], [1.22, 14.45, 10.59], [3.67, 9.63, 10.62], [1.22, 9.64, 10.62], [0.0, 11.82, 11.32], [2.45, 17.08, 11.32], [0.0, 16.07, 12.22], [2.45, 12.84, 12.22], [0.0, 18.53, 12.75], [2.45, 10.37, 12.75], [2.45, 15.19, 13.25], [4.89, 13.71, 13.25], [2.45, 17.66, 13.79], [4.89, 11.24, 13.79], [2.45, 12.29, 14.67], [4.89, 16.61, 14.67], [1.22, 9.63, 15.4], [3.67, 9.63, 15.4], [1.22, 14.45, 15.4], [3.67, 14.45, 15.4], [2.45, 16.61, 16.17], [0.01, 12.29, 16.15], [2.45, 11.26, 17.01], [4.9, 17.66, 16.98], [2.48, 13.73, 17.58], [4.91, 15.18, 17.55], [0.02, 10.37, 18.07], [2.44, 18.53, 18.08], [4.91, 12.84, 18.62], [2.56, 16.06, 18.65], [0.09, 17.12, 19.39], [2.52, 11.76, 19.49], [3.72, 14.36, 20.4], [1.26, 14.5, 20.19], [3.68, 9.57, 20.35], [1.23, 9.56, 20.19], [0.13, 11.68, 20.87], [2.7, 17.07, 21.02], [0.98, 1.07, 32.95], [0.1, 5.56, 32.75], [0.08, 3.01, 32.46], [4.19, 1.07, 32.52], [1.67, 3.04, 31.06], [0.87, 1.06, 30.82], [0.86, 4.93, 30.43], [0.05, 2.99, 30.32], [-0.03, 1.74, 29.03], [1.63, 2.98, 28.9], [4.03, 3.65, 28.48], [0.79, 4.91, 28.32], [0.71, 3.66, 27.04], [4.8, 1.71, 26.88], [2.31, 2.38, 26.5], [3.96, 3.66, 26.33], [3.92, 2.4, 25.09], [0.67, 3.65, 24.94], [0.65, 1.09, 24.53], [2.3, 2.39, 24.37], [4.77, 4.17, 22.04], [3.93, 2.47, 23.07], [1.52, 3.01, 22.55], [0.7, 1.06, 22.36], [3.43, 4.28, 32.95], [2.54, 8.77, 32.75], [2.53, 6.22, 32.46], [1.75, 4.28, 32.52], [4.12, 6.25, 31.06], [3.32, 4.27, 30.82], [3.3, 8.14, 30.43], [2.49, 6.2, 30.32], [2.42, 4.95, 29.03], [4.08, 6.2, 28.9], [1.58, 6.86, 28.48], [3.23, 8.12, 28.32], [3.15, 6.87, 27.04], [2.36, 4.92, 26.88], [4.76, 5.6, 26.46], [1.53, 6.85, 26.29], [1.46, 5.59, 25.0], [3.11, 6.86, 24.88], [3.07, 4.35, 24.48], [4.74, 5.53, 24.3], [2.22, 7.54, 23.0], [1.44, 5.57, 22.86], [3.96, 6.17, 22.57], [3.03, 4.26, 22.22], [0.98, 7.5, 32.95], [0.1, 11.98, 32.75], [0.08, 9.43, 32.46], [4.19, 7.49, 32.52], [1.67, 9.46, 31.06], [0.87, 7.48, 30.82], [0.86, 11.35, 30.43], [0.05, 9.41, 30.32], [-0.03, 8.16, 29.03], [1.63, 9.41, 28.9], [4.03, 10.08, 28.48], [0.79, 11.33, 28.32], [0.71, 10.09, 27.04], [4.8, 8.13, 26.88], [2.31, 8.81, 26.46], [3.97, 10.05, 26.3], [3.91, 8.8, 25.0], [0.65, 10.06, 24.86], [0.61, 7.51, 24.41], [2.28, 8.78, 24.27], [4.56, 10.84, 22.94], [3.91, 8.78, 22.82], [1.45, 9.57, 22.49], [0.58, 7.45, 22.13], [3.43, 10.71, 32.95], [2.54, 15.19, 32.75], [2.53, 12.64, 32.46], [1.75, 10.7, 32.52], [4.12, 12.68, 31.06], [3.32, 10.69, 30.82], [3.3, 14.56, 30.43], [2.49, 12.63, 30.32], [2.42, 11.37, 29.03], [4.08, 12.62, 28.9], [1.58, 13.29, 28.48], [3.23, 14.54, 28.32], [3.15, 13.3, 27.04], [2.36, 11.34, 26.88], [4.75, 12.0, 26.51], [1.49, 13.29, 26.35], [1.43, 12.03, 25.1], [3.06, 13.27, 25.0], [3.07, 10.71, 24.46], [4.67, 12.0, 24.4], [2.18, 12.86, 21.46], [1.41, 12.01, 23.11], [3.81, 12.87, 22.75], [2.91, 11.2, 21.92], [0.98, 13.92, 32.95], [0.1, 18.4, 32.75], [0.08, 15.86, 32.46], [4.19, 13.91, 32.52], [1.67, 15.89, 31.06], [0.87, 13.91, 30.82], [0.86, 17.77, 30.43], [0.05, 15.84, 30.32], [-0.03, 14.58, 29.03], [1.63, 15.83, 28.9], [4.03, 16.5, 28.48], [0.79, 17.75, 28.32], [0.71, 16.51, 27.04], [4.8, 14.55, 26.88], [2.3, 15.25, 26.46], [3.96, 16.48, 26.29], [3.88, 15.21, 25.0], [0.63, 16.48, 24.89], [0.58, 13.96, 24.43], [2.24, 15.15, 24.32], [4.52, 17.22, 22.83], [3.76, 15.31, 22.96], [1.34, 15.73, 22.65], [0.62, 13.76, 22.18], [3.43, 17.13, 32.95], [2.54, 2.34, 32.75], [2.53, 19.07, 32.46], [1.75, 17.12, 32.52], [4.12, 19.1, 31.06], [3.32, 17.12, 30.82], [3.3, 1.72, 30.43], [2.49, 19.05, 30.32], [2.42, 17.79, 29.03], [4.08, 19.04, 28.9], [1.58, 0.44, 28.48], [3.23, 1.7, 28.32], [3.15, 0.45, 27.04], [2.36, 17.76, 26.88], [4.75, 18.43, 26.46], [1.53, 0.41, 26.32], [1.44, 18.42, 25.02], [3.12, 0.42, 24.91], [3.03, 17.15, 24.44], [4.7, 18.36, 24.23], [2.3, 1.14, 23.07], [1.41, 18.49, 22.91], [3.88, 19.25, 22.56], [-0.11, 16.2, 21.36]], "largest_force_eV_per_A": 0.056}, "notes_on_the_results": {"warnings": ["The joined cell has rearranged, moving an atom of B in NiB by 2.2 Å, and another search could end elsewhere.", "The crystals have begun to react or mix, and the values include that. These atoms have lost at least half of their shortest bonds to their own crystal, and are bonded to the other: 1 B of NiB (from B to Mo)."]}, "run_times": ["structure search with the learned potential PET-MAD and D3 (240 atoms): 437 s on 16 vCPUs (Intel Xeon).", "r²SCAN+rVV10 relaxation of a slab in our DFT code, 7 runs (96 to 240 atoms): 133 to 1,241 s each on 16 vCPUs (AMD EPYC, Intel Xeon).", "r²SCAN+rVV10 single point of a slab in our DFT code, 3 runs (240 atoms): 280 to 535 s each on 60 vCPUs (AMD EPYC, Intel Xeon).", "r²SCAN+rVV10 single point of a slab in our DFT code, 4 runs (96 to 144 atoms): 64 to 149 s each on 16 vCPUs (AMD EPYC)."]}